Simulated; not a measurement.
{"formula": "MnSb2F12", "space_group": "P-1", "property": "band gap and magnetic moments under pressure", "method": {"name": "r²SCAN+U+rVV10 (U = 1.7 eV on Mn), from cells of slightly less and more volume with the shape and atoms relaxed, at 0 K", "program": "dft", "known_error": "In our tests of r²SCAN on nine mostly stiff crystals without moments, the gap's dE/d ln V was on average 1.0 eV from the measured one and its dE/dP 7 meV per GPa, though a soft crystal's error per GPa can be many times that, and those tests say nothing of a magnet's slopes."}, "notes": ["Its molecules, chains or layers are only weakly bound to one another, so the modulus, and any slope per GPa, is rough.", "The slopes leave out spin–orbit coupling, which can change them.", "The remaining notes are on the crystal's structure and ground state.", "A crystal with this formula and space group has been made, but this one began from another, predicted structure, and needn't have the same arrangement of atoms.", "In our tests on five chlorides and bromides, the gap in r²SCAN with a U was up to 1.5 eV too narrow. We have tested no fluoride, whose gap may be several eV too narrow.", "r²SCAN+U+rVV10 can choose the wrong magnetic order, or give one to a crystal that really has none."], "values": {"gap_slope_with_pressure_meV_per_GPa": -77.0, "gap_slope_with_log_volume_eV": 1.61, "least_direct_gap_slope_with_log_volume_eV": 1.58, "log_moment_slope_with_log_volume": 0.0, "hydrostatic_bulk_modulus_GPa": 21.0}, "structure": {"cell": {"a": 5.007, "b": 5.01, "c": 9.334, "alpha": 79.96, "beta": 84.71, "gamma": 60.21}, "sites": [["Mn", "1a", 0, 0, 0], ["Sb", "2i", 0.3294, 0.2485, 0.2698], ["F", "2i", -0.0053, 0.7796, 0.6302], ["F", "2i", 0.0395, 0.5945, 0.1323], ["F", "2i", 0.3205, -0.0011, 0.1328], ["F", "2i", 0.3348, 0.535, 0.369], ["F", "2i", 0.3643, 0.7205, 0.8674], ["F", "2i", 0.3528, 0.1071, 0.6304]], "relaxed_in": "r²SCAN+U+rVV10 (U = 1.7 eV on Mn)", "starting_structure": "a calculated one from the Alexandria database"}, "ground_state": {"method": "r²SCAN+U+rVV10", "program": "dft", "energy_above_hull_meV_per_atom": 0, "band_gap_eV": 3.49, "band_gap_with_spin_orbit_eV": 3.49, "magnetic_order": "antiferromagnetic"}, "notes_on_the_results": {"notes": ["With 2% less and more volume (steps of 0.02 in ln V), and the shape and atoms relaxed, in the same magnetic order, the pressure changes by +0.46 and −0.38 GPa, which is a bulk modulus of 21.0 GPa. Each 1% of volume changes a by 0.41%, b by 0.41% and c by 0.18%, and the angles too.", "The r²SCAN+U+rVV10 gap changes by −34 meV when squeezed and by +31 meV when stretched, so dE/d ln V is 1.61 eV and dE/dP is −77.0 meV per GPa.", "The least direct gap changes by −33 meV when squeezed and by +30 meV when stretched, so its dE/d ln V is 1.58 eV and its dE/dP is −75.5 meV per GPa.", "The integral of the spin density's size, which is 0.33 μB per atom, changes by 0.00% when squeezed and by 0.00% when stretched, so d ln m/d ln V is 0.00."]}, "run_times": {"this_property": ["r²SCAN+U+rVV10 relaxation in a fixed cell, 9 runs (30 atoms, 108 k-points, spin-polarised): from 43 s (3 steps) to 2.2 min (5 steps) on 16 vCPUs, summing to 14 min.", "r²SCAN+U+rVV10 single point with band energies, 3 runs (30 atoms, 108 k-points, spin-polarised): from 57 s (bands at 29 k-points) to 85 s (bands at 77 k-points) on 16 vCPUs (Intel Xeon), summing to 3.6 min.", "Together these used 4.6 vCPU-hours."]}}